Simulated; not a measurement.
{"step": "HCl* → Cl* + H*", "covered_by": "Cl*, 10 in the cell, or 7.3 a nm²", "face": "C54-TiSi₂(111)", "about": "Part of a network of reactions for the thermal atomic layer deposition of TiSi2 on itself. The slab was cut from the crystal at rev-vdW-DF2's lattice (a = 4.805, b = 8.267, c = 8.541 Å), and is 6.9 Å thick, with its lowest 42% of atoms held and Si outermost. In rev-vdW-DF2 it had the lowest surface energy of 26 endings of 9 low-index faces that aren't polar, each in its smallest cell, at chemical potentials midway between those of the film's equilibria with its two neighbouring solids. In rev-vdW-DF2's tests of this slab with Cl, CO and an adatom, a finer k-mesh than the energies' moved an energy of adsorption by up to 0.01 eV (1.1%), a wider cell (where the site was the same) by 0.006 eV (0.5%), and more held layers by 0.04 eV (3.5%), where the percentages are of those energies' mean size. The film is taken to be this form of the crystal, though it may grow in another, or be amorphous.", "method": "Plane-wave PAW DFT in our DFT code. rev-vdW-DF2 made the structures and vibrations, from starts that learned potentials proposed, and r²SCAN+rVV10, optB88-vdW and RPBE are single points on those structures. optB88-vdW is close kin to rev-vdW-DF2, so their agreement shows little. RPBE has no dispersion, so it binds large fragments too weakly, to the slab and to each other. A star marks what is adsorbed. Energies are electronic, with no zero-point energy unless they say so. PET-MAD ran with D3 dispersion. The slab is Ti24Si48, with its lowest 30 atoms held, in a cell of 1.36 nm² by 22.5 Å, with a dipole correction. Its k-mesh is 2×2 shifted for structures and 3×3 for energies, which are extrapolated from a Gaussian smearing of 0.2 eV. Each energy had a search for lower electronic states. rev-vdW-DF2's also tested for a magnet, and the other methods have spin only where it found one. In a bond or a structure the slab's atoms are marked (s) and the layer's (l), and z is from the slab's highest atom under the layer alone. Atoms count as bonded within 1.22 times the sum of their covalent radii plus 0.1 Å, and hollows of different stacking aren't told apart. Wavenumbers are with the slab held still, so by the reduced mass the stretch of a bond to one of its atoms is too low, by up to about half where that atom is much the lighter. The layer is held still too, so the stretch of a heavy atom's bond to one of its light atoms can be several times too low. The layer's copies are spectators, and whatever the equation names is added to them. Every structure has that same count, which stay whole on the slab but are arranged anew, and its energy is taken against the layer alone, as its own search arranged it, which needn't be the lowest way. What is added can squeeze the spectators into the rest of a small cell, which can cost more than on a wide face at this coverage. Only a metal atom that is added, bare or in a complex, may bond to spectators, and not if one of its ligands is their like. Any other bond to one counts as another species, and so as another step. Whether such a layer would form, or last at a process's temperature, isn't tested here. Each reactant and product is at its lowest found, in a cell of its own with the whole layer.", "the_layer_alone_in_rev-vdW-DF2": {"copies_by_their_bonds": {"Cl to 1 Si and 1 Ti": 5, "Cl to 1 Si": 4, "Cl to 1 Si and 2 Ti": 1}, "it_rebuilds_the_face": "It moves atoms of the slab by up to about 1.2 Å."}, "search": "The learned potential PET-MAD began 18 scans and 40 guesses with the bonds half made, tried tops in 64 further arrangements of the spectators, and refined the lowest. DFT tried 2 of its lowest paths, and a lower one may exist. Moves between sites, of the spectators too, are taken to be faster than the step.", "known_errors": ["Against 15 barriers of small molecules on Ru, Rh, Ir and NiAl, derived from measurements (three are those of functionals that match molecular beams, one of them RPBE), the mean absolute error was 0.41 eV (46% of the mean size) in rev-vdW-DF2, 0.50 (55%) in r²SCAN+rVV10, 0.35 (39%) in optB88-vdW and 0.16 (18%) in RPBE. On average rev-vdW-DF2 put the 7 from the gas 0.56 eV (77%) too low, the 5 splittings on the surface 0.29 eV (31%) too low and the 3 recombinations 0.28 eV (22%) too high. In rev-vdW-DF2, 29 differences between them of over 0.2 eV (0.87 on average) were 58% off, and 86% had the right sign. So rev-vdW-DF2 missed our pass mark (0.2 eV and 25%, with differences under 50% off and 85% right in sign). RPBE met it. Trends between faces are barely tested. No measured case had a halogen, a precursor or a large ligand, or was on Mo or a silicide.", "That check is of clean faces. Among spectators only two values were checked, water's binding among O on Ru and CO's barrier to burning among O on Rh (with 0.44 of a layer, against the measured 0.5), and the mean absolute error was 0.18 eV (20% of the mean size) in rev-vdW-DF2, 0.33 (37%) in r²SCAN+rVV10, 0.18 (21%) in optB88-vdW and 0.27 (30%) in RPBE. These are too few for a pass.", "A lower arrangement may exist. A fragment that is no step's reactant has seldom had such a start.", "Of 161 random states and tops on covered faces, a search twice as long from another seed found one lower by over 0.1 eV for 29 (18%), by 1.12 eV at most, and only a higher one for 25. It found one for 1 of the 2 that had none.", "In 14 random cases with no spin in the narrower cells, VASP's r²SCAN+rVV10 gave the saddles' heights over their two ends within 0.008 eV of this program's on average (1.0% of their mean size), and 0.04 eV at worst."], "outcome": "The top is a saddle that was converged on DFT's forces, with a negative curvature along its mode. DFT relaxations from its two sides gave the structures before and after it. Those could stop at 0.05 eV/Å, so either may be a shelf and no true minimum.", "top_above_the_reactants_eV": {"covered": {"rev-vdW-DF2": 0.27, "r²SCAN+rVV10": 0.18, "optB88-vdW": 0.31, "RPBE": 0.26, "range": "0.13 eV, 51% of their mean size (0.13 eV without RPBE)"}, "clean": {"rev-vdW-DF2": 0.09, "r²SCAN+rVV10": 0.08, "optB88-vdW": 0.11, "RPBE": 0.22}}, "top_above_the_free_molecule_eV": {"covered": {"rev-vdW-DF2": 0.02, "r²SCAN+rVV10": -0.09, "optB88-vdW": 0.01, "RPBE": 0.38, "range": "0.47 eV, 376% of their mean size (0.11 eV without RPBE)", "signs": "differ, but only by RPBE's"}, "clean": {"rev-vdW-DF2": -0.14, "r²SCAN+rVV10": -0.15, "optB88-vdW": -0.14, "RPBE": 0.24}}, "top_above_the_products_eV": {"covered": {"rev-vdW-DF2": 1.32, "r²SCAN+rVV10": 1.36, "optB88-vdW": 1.39, "RPBE": 0.88, "range": "0.51 eV, 41% of their mean size (0.07 eV without RPBE)"}, "clean": {"rev-vdW-DF2": 1.14, "r²SCAN+rVV10": 1.21, "optB88-vdW": 1.16, "RPBE": 1.04}}, "reaction_energy_eV": {"covered": {"rev-vdW-DF2": -1.06, "r²SCAN+rVV10": -1.17, "optB88-vdW": -1.09, "RPBE": -0.62, "range": "0.55 eV, 56% of their mean size (0.11 eV without RPBE)", "signs": "agree"}, "clean": {"rev-vdW-DF2": -1.05, "r²SCAN+rVV10": -1.13, "optB88-vdW": -1.04, "RPBE": -0.82}}, "rise_of_the_top_from_the_clean_face_eV": {"rev-vdW-DF2": 0.16, "r²SCAN+rVV10": 0.06, "optB88-vdW": 0.16, "RPBE": 0.14, "range": "0.10 eV, 77% of their mean size (0.10 eV without RPBE)", "signs": "agree"}, "rates": {"about": "By transition-state theory, at kT/h over the highest in free energy of the top and the two sides, with no tunnelling, diffusion or count of equivalent paths. Where two fragments meet, a constant is per site, and is to be multiplied by both coverages. The adsorbate's atoms vibrate harmonically on a rigid slab, with imaginary modes and those under 50 cm⁻¹ raised to that, which understates the entropy of what is loosely bound. They leave out the layer's own vibrations and the entropy of its arrangements.", "°C": [200, 300, 400], "forward": {"rev-vdW-DF2_zero_point_change_to_the_top_eV": -0.05, "rev-vdW-DF2_prefactor_over_the_top_at_300_°C_per_s": "4.5e+11", "log10_rate_constant_per_s": {"rev-vdW-DF2": [9.4, 9.7, 10.0], "r²SCAN+rVV10": [10.3, 10.5, 10.6], "optB88-vdW": [8.9, 9.4, 9.7], "RPBE": [9.4, 9.8, 10.0], "range": [1.4, 1.1, 0.9], "range_without_RPBE": [1.4, 1.1, 0.9]}}, "backward": {"rev-vdW-DF2_zero_point_change_to_the_top_eV": -0.07, "rev-vdW-DF2_prefactor_over_the_top_at_300_°C_per_s": "9.9e+12", "log10_rate_constant_per_s": {"rev-vdW-DF2": [-0.4, 2.0, 3.7], "r²SCAN+rVV10": [-0.7, 1.7, 3.4], "optB88-vdW": [-1.1, 1.4, 3.2], "RPBE": [4.3, 5.9, 7.0], "range": [5.4, 4.5, 3.8], "range_without_RPBE": [0.7, 0.6, 0.5]}}, "from_the_gas": {"about": "Of an ideal gas that is trapped at every collision, and then either leaves or takes this step, on 15 sites a nm². It assumes a free way to where the path begins, which may be a ready hole in the layer, so the real chance may be orders of magnitude lower.", "collisions_per_site_and_s_at_10_Pa": [13000.0, 12000.0, 11000.0], "log10_chance_per_collision_if_the_way_in_is_free": {"rev-vdW-DF2": [-2.8, -2.7, -2.6], "r²SCAN+rVV10": [-1.6, -1.7, -1.8], "optB88-vdW": [-2.7, -2.7, -2.6], "RPBE": [-6.6, -5.9, -5.4], "range": [5.0, 4.2, 3.6], "range_without_RPBE": [1.2, 1.0, 0.8]}}}, "in_rev-vdW-DF2": {"apart": {"HCl*": "no bond to the slab", "Cl*": "Cl to 1 Si", "H*": "H to 1 Si and 1 Ti"}, "along_the_path": {"before": {"eV_against_the_top_on_the_structures_mesh": -0.2, "parting_Cl1–H2_Å": 1.31, "bonded": "it lies clear of the slab"}, "top": {"eV_against_the_top_on_the_structures_mesh": 0.0, "parting_Cl1–H2_Å": 1.42, "bonded": "no bond to the slab"}, "after": {"eV_against_the_top_on_the_structures_mesh": -1.15, "parting_Cl1–H2_Å": 2.52, "bonded": "Cl to 1 Si and 1 Ti; H to 1 Si and 1 Ti"}}, "at_the_top": {"bonds_to_the_slab_Å": "none, and the nearest contact is 2.08 Å", "own_bonds_Å": {"Cl1–H2": 1.42}, "bader_charge_e": -0.18, "bader_charges_e": {"Cl1": -0.36, "H2": 0.18}, "work_function_eV": {"the_layer_alone": 5.39, "with_it": 5.43}, "wavenumbers_cm-1": "109i 69 115 548 695 1303", "to_the_nearest_spectators_Å": ["Cl1–Cl(l) 3.53", "Cl1–Cl(l) 3.59", "Cl1–Cl(l) 3.64"], "structure_Å": "Cl1 0.00 0.00 1.55; H2 -1.18 0.09 0.77; Cl(l) -3.19 1.41 2.07; Cl(l) 1.07 -3.35 0.83; Cl(l) 3.44 -1.17 1.89"}}, "notes": ["In RPBE the reactant lies above the free molecule at this structure, so barriers and rates from that state mean little there."], "doubts": ["Some of these results are doubtful; see the notes after them."], "notes_on_the_results": {"doubts": ["HCl*, with the layer, moves an atom of the slab by about 1.63 Å, so it doesn't simply lie on the face as that was cut.", "Cl*, with the layer, moves an atom of the slab by about 1.45 Å, so it doesn't simply lie on the face as that was cut.", "In rev-vdW-DF2 2 of 5 starts of Cl* didn't stay as they were. The lowest of those moved an atom of the surface by 1.9 Å, 0.11 eV below the given state, which may be short-lived.", "H*, with the layer, moves an atom of the slab by about 1.63 Å, so it doesn't simply lie on the face as that was cut.", "The top, with the layer, moves an atom of the slab by about 1.42 Å, so it doesn't simply lie on the face as that was cut."]}, "run_times": ["a search for a fragment's layers with the learned potential PET-MAD (96 atoms): 2,036 s on 16 vCPUs (AMD EPYC).", "anneals by molecular dynamics, and relaxations with a learned potential, and not DFT (82 atoms): 142 s on one shared H100.", "relaxations with a learned potential, and not DFT (82 atoms): 2 s on one shared H100.", "rev-vdW-DF2 relaxation of a slab in our DFT code, 5 runs (82 atoms): 51 to 73 s each on 16 vCPUs (AMD EPYC).", "rev-vdW-DF2 single point on a slab in our DFT code, with a search for lower electronic states, 3 runs (82 to 84 atoms): 47 to 307 s each on 16 vCPUs (AMD EPYC, Intel Xeon).", "a search for a fragment's poses with the learned potential PET-MAD (74 atoms): 150 s on 16 vCPUs (AMD EPYC).", "a search for a step's saddles with the learned potential PET-MAD, 2 runs (74 to 84 atoms): 1,334 to 2,058 s each on 16 vCPUs (AMD EPYC).", "a search for a fragment's poses among spectators with the learned potential PET-MAD (84 atoms): 267 s on 16 vCPUs (AMD EPYC).", "rev-vdW-DF2 search for a saddle and its ends in our DFT code, with the learned potential PET-MAD choosing the steps (84 atoms): 629 s on 16 vCPUs (AMD EPYC).", "r²SCAN+rVV10 single point on a slab in our DFT code, with a search for lower electronic states, 2 runs (82 to 84 atoms): 152 to 254 s each on 16 vCPUs (AMD EPYC, Intel Xeon).", "optB88-vdW single point on a slab in our DFT code, with a search for lower electronic states, 2 runs (82 to 84 atoms): 47 to 50 s each on 16 vCPUs (AMD EPYC, Intel Xeon).", "RPBE single point on a slab in our DFT code, with a search for lower electronic states, 2 runs (82 to 84 atoms): 31 to 38 s each on 16 vCPUs (AMD EPYC).", "rev-vdW-DF2 force constants of an adsorbate by finite differences in our DFT code (84 atoms): 198 s on 16 vCPUs (Intel Xeon)."]}